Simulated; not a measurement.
{"title": "Ligand exchange on a hydrogen-ended face, on Si(100)-(2×1), with one H on each dimer atom: Cu(acac)₂ binds at Si–H and loses acac as Hacac", "sort": "ligand exchange on a hydrogen-ended face", "process": "Steps of this sort occur in a precursor's half-cycle of atomic layer deposition. These molecules and this surface are one of many combinations that were calculated for comparison, and need not be a working process.", "equation": "Si–H* + Cu(acac)₂ → Si–Cu(acac)* + Hacac", "notation": "A star marks what is bound to the surface. acac is acetylacetonato.", "surface": "Si(100)-(2×1), with one H on each dimer atom", "molecules": ["Cu(acac)₂, bis(acetylacetonato)copper", "Hacac, acetylacetone (enol)"], "series": [{"series": "on several surfaces: Cu(acac)₂ binds at X–H and loses acac as Hacac", "what_changes": "the surface", "here": "Si(100)-(2×1), with one H on each dimer atom"}, {"series": "on Si(100)-(2×1), with one H on each dimer atom: M(acac)₂ binds at Si–H and loses acac as Hacac", "what_changes": "the central atom M", "here": "Cu"}, {"series": "on Si(100)-(2×1), with one H on each dimer atom: CuL₂ binds at Si–H and loses L as HL", "what_changes": "the ligand L", "here": "acac"}], "method": {"slab": "The slab was cut from the bulk crystal, with 7 atomic layers and an H-capped back. The lowest 2 layers and their H are held. The cell has r²SCAN+rVV10's own lattice constants. This is the flat monohydride, whereas a wafer that was last cleaned in HF is rougher and richer in H. For this record DFT relaxed all but the 32 held atoms of the slab's 80 (Si₅₆H₂₄), in a periodic cell of 10.87 by 10.87 Å at 90° (1.18 nm²) that is 27.5 Å high.", "dft": "Plane-wave PAW DFT in our DFT code, with a cutoff of 540 eV (around which the plane waves fade out), a 2×2 mesh of k-points shifted from Γ by 0.5 and 0.5 of a step, Gaussian smearing of 0.01 eV and a dipole correction. Each gas is one molecule in a box, at the same cutoff. Structures were converged on r²SCAN+rVV10's own forces, to 0.03 eV/Å unless a doubt says otherwise, by our optimiser, in which a learned potential only chooses the next point. Each energy is then a single point with a search for lower electronic states, magnetic ones included. The values in HSE06-D3(BJ), rev-vdW-DF2 and RPBE are such single points on r²SCAN+rVV10's structures, and not those methods' own minima or saddles. RPBE has no dispersion term, so can put a state that dispersion binds, as it does a large adsorbed molecule, far too high.", "search": "Paths were searched with the potential PET-MAD (PET-MAD-S 1.6, learned from r²SCAN without spin), with D3(BJ) added. From 2 choices of reacting atoms it relaxed 216 poses with the bonds half made, tried to climb from 28 of them to saddles, and drove the bonds from 20 other starts, and found 23 paths, repeats included. A second learned potential made 144 further searches for saddles and relaxed 200 poses of the adsorbed gas. The path that is given began as the second potential's proposal. 6 of the lowest paths were then tried in DFT. The record gives one that runs downhill from the gas if there is one, and otherwise the lowest, preferring those without side reactions. Each saddle has a negative curvature in DFT, and was followed down on both sides. A lower path, or another reaction altogether, may exist. Any barrier between the gas and the path's start wasn't searched for in DFT.", "clusters": "A value “on a cluster” is the slab's in HSE06-D3(BJ), plus the named method's less HSE06-D3(BJ)'s on C10H24CuO4Si4, which is cut from each structure around the reacting atoms, with H on its 8 cut bonds. A gas is its own cluster. Those runs are our DFT code's, all-electron and scalar-relativistic, with the functionals in x2c-TZVPPall with added diffuse functions, and with no counterpoise correction. Whatever the cluster leaves out, such as most of a molecule's binding by dispersion, stays the hybrid's. As a test of the cut, the change from r²SCAN+rVV10 to HSE06-D3(BJ) in the barrier differs by 0.01 eV between cluster and slab, or 1% of that value.", "zero_point_terms": "They are harmonic, from the vibrations of 13 atoms at and around the reacting bonds, with all the others held. Each is for r²SCAN+rVV10's own states, and needn't suit a method whose value is between others. None is given for a value whose free molecule isn't wholly among those atoms."}, "known_errors": ["This sort of step hasn't been checked against measurements. Where 17 of our saddles' energies from the gas were set against experiments, mostly for small molecules on silicon and metals, r²SCAN+rVV10 was off by 0.38 eV on average (70% of their mean size), and too low in 16. On the same structures the error was 0.30 eV (55%) in rev-vdW-DF2, 0.28 eV (51%) in RPBE.", "In 97 random steps of this kind, searched with one potential, a second search with twice the tries found a path more than 0.1 eV lower, or one with no barrier, in 16, where barriers averaged 0.9 eV. Three slower ones hadn't ended, and neither search can find a mechanism that wasn't among its routes.", "On our structures, mostly of non-metals, VASP's single points repeated 133 of r²SCAN+rVV10's barriers to 0.008 eV on average (1% of their mean size), and 159 reaction energies to 0.012 eV (1%). A finer k-mesh moved such values by under 0.01 eV on average (under 1%), and by 0.17 eV at most.", "Energies are electronic ones, extrapolated to no smearing, with no zero-point, thermal or entropy terms and no spin–orbit coupling. They hold for this slab and coverage, and the slab's size wasn't varied for this case."], "doubts": ["Some of these results are doubtful; see the notes after them."], "reacting_bonds": {"site_and_mechanism": "at a SiH bonded to three Si, with that group's own hydrogen", "bonds_to_form": ["H79–O98", "Cu81–Si55"], "bonds_to_break": ["Si55–H79"], "bonds_free_to_break_or_stay": ["Cu81–O98", "Cu81–O102"]}, "outcome": "One saddle was found on the path.", "values": [{"quantity": "barrier", "definition": "The energy of the saddle less that of the path's start.", "eV": {"r²SCAN+rVV10": 1.24, "HSE06-D3(BJ)": 1.42, "rev-vdW-DF2": 1.09, "RPBE": 1.4, "ωB97M-V on a cluster": 1.61}, "agreement": "The slab's 3 methods with dispersion span 0.33 eV, or 27% of r²SCAN+rVV10's value.", "zero_point_term_to_add_eV": {"r²SCAN+rVV10": -0.08}}, {"quantity": "saddle's energy from the gas", "definition": "The energy of the saddle less that of the reactants apart. It's negative where the saddle lies below the gas's level.", "eV": {"r²SCAN+rVV10": 0.56, "HSE06-D3(BJ)": 0.56, "rev-vdW-DF2": 0.42, "RPBE": 1.86, "ωB97M-V on a cluster": 0.8}, "agreement": "The slab's 3 methods with dispersion agree on the sign, and span 0.14 eV, or 25% of r²SCAN+rVV10's value. RPBE, without dispersion, has the same sign as r²SCAN+rVV10."}, {"quantity": "reverse barrier", "definition": "The energy of the saddle less that of the path's end.", "eV": {"r²SCAN+rVV10": 0.87, "HSE06-D3(BJ)": 1.0, "rev-vdW-DF2": 0.9, "RPBE": 1.19, "ωB97M-V on a cluster": 1.1}, "agreement": "The slab's 3 methods with dispersion span 0.13 eV, or 15% of r²SCAN+rVV10's value.", "zero_point_term_to_add_eV": {"r²SCAN+rVV10": -0.19}}, {"quantity": "largest rise", "definition": "Each method's own largest rise from one state to a later one, between the reactants and the products, among the states that it calculated. In r²SCAN+rVV10 it's from the path's start to the saddle.", "eV": {"r²SCAN+rVV10": 1.24, "HSE06-D3(BJ)": 1.42, "rev-vdW-DF2": 1.09, "RPBE": 1.86, "ωB97M-V on a cluster": 1.61}, "agreement": "The slab's 3 methods with dispersion span 0.33 eV, or 27% of r²SCAN+rVV10's value.", "zero_point_term_to_add_eV": {"r²SCAN+rVV10": -0.08}}, {"quantity": "adsorption energy", "definition": "The energy of the path's start less that of the reactants apart. It's negative where the gas binds, before it reacts. Only places near the reacting sites were searched.", "eV": {"r²SCAN+rVV10": -0.68, "HSE06-D3(BJ)": -0.85, "rev-vdW-DF2": -0.67, "RPBE": 0.46, "ωB97M-V on a cluster": -0.81}, "agreement": "The slab's 3 methods with dispersion agree on the sign, and span 0.18 eV, or 26% of r²SCAN+rVV10's value. RPBE, without dispersion, has the opposite sign to r²SCAN+rVV10."}, {"quantity": "reaction energy", "definition": "The energy of the products apart less that of the reactants apart. It's negative where the step releases energy. The surface after was relaxed from this path's end, and may not be in its lowest form.", "eV": {"r²SCAN+rVV10": 0.45, "HSE06-D3(BJ)": 0.32, "rev-vdW-DF2": 0.15, "RPBE": 0.38, "ωB97M-V on a cluster": 0.53}, "agreement": "The slab's 3 methods with dispersion agree on the sign, and span 0.30 eV, or 67% of r²SCAN+rVV10's value. RPBE, without dispersion, has the same sign as r²SCAN+rVV10."}, {"quantity": "reaction energy to the lowest product found", "definition": "The same equation's energy, to the lowest product of a separate search over sites and conformers, which a learned potential proposed and DFT relaxed. No path to that product was calculated. This case's series take this value. Its route or site, before it relaxed: at a SiH bonded to three Si, with that group's own hydrogen. In it Si55 is bonded to Cu81, Si47, Si54 and Si42; Cu81 is bonded to O102, O98, Si55 and Si42. It's the lower of the two in r²SCAN+rVV10, but in RPBE the product of the plain reaction energy lies lower.", "eV": {"r²SCAN+rVV10": 0.32, "HSE06-D3(BJ)": 0.22, "rev-vdW-DF2": 0.05, "RPBE": 0.66}, "agreement": "The slab's 3 methods with dispersion agree on the sign, and span 0.27 eV, or 84% of r²SCAN+rVV10's value. RPBE, without dispersion, has the same sign as r²SCAN+rVV10."}, {"quantity": "reaction energy before anything leaves", "definition": "The energy of the path's end less that of the reactants apart.", "eV": {"r²SCAN+rVV10": -0.3, "HSE06-D3(BJ)": -0.43, "rev-vdW-DF2": -0.47, "RPBE": 0.67, "ωB97M-V on a cluster": -0.3}, "agreement": "The slab's 3 methods with dispersion agree on the sign, and span 0.17 eV, or 57% of r²SCAN+rVV10's value. RPBE, without dispersion, has the opposite sign to r²SCAN+rVV10."}, {"quantity": "desorption energy of what leaves", "definition": "The energy of the products apart less that of the path's end. It includes the surface's relaxation afterwards, and no barrier to it was searched for.", "eV": {"r²SCAN+rVV10": 0.76, "HSE06-D3(BJ)": 0.76, "rev-vdW-DF2": 0.63, "RPBE": -0.29, "ωB97M-V on a cluster": 0.83}, "agreement": "The slab's 3 methods with dispersion agree on the sign, and span 0.13 eV, or 17% of r²SCAN+rVV10's value. RPBE, without dispersion, has the opposite sign to r²SCAN+rVV10."}], "rate_constants": {"about": "log₁₀ of rates in s⁻¹ over one saddle at one site, by harmonic transition-state theory. Each takes its method's energies, and r²SCAN+rVV10's quantum vibrations of the atoms that the zero-point terms cover, with those under 50 cm⁻¹ raised to that. The spread is that of the methods with dispersion. It isn't the whole error, since tunnelling, other paths, anharmonic motion and the other atoms' entropy are left out. None is given where a barrier is too low for the theory, or from a molecule that the method binds by under 3kT. They haven't been checked against measurements, and aren't rates of growth or etching.", "tables": [{"of": "From the path's start over the saddle. The molecule can desorb instead, so this doesn't rank gases by how readily they react.", "rates": [{"celsius": 100, "log10_per_second": {"r²SCAN+rVV10": -3.1, "HSE06-D3(BJ)": -5.4, "rev-vdW-DF2": -1.0, "RPBE": null, "ωB97M-V on a cluster": -8.0}, "spread_in_decades": 7.0}, {"celsius": 200, "log10_per_second": {"r²SCAN+rVV10": 0.3, "HSE06-D3(BJ)": -1.6, "rev-vdW-DF2": 1.9, "RPBE": null, "ωB97M-V on a cluster": -3.6}, "spread_in_decades": 5.5}, {"celsius": 300, "log10_per_second": {"r²SCAN+rVV10": 2.5, "HSE06-D3(BJ)": 1.0, "rev-vdW-DF2": 3.9, "RPBE": null, "ωB97M-V on a cluster": -0.7}, "spread_in_decades": 4.6}, {"celsius": 400, "log10_per_second": {"r²SCAN+rVV10": 4.0, "HSE06-D3(BJ)": 2.7, "rev-vdW-DF2": 5.2, "RPBE": null, "ωB97M-V on a cluster": 1.3}, "spread_in_decades": 3.9}]}, {"of": "Backwards from the path's end over the saddle. The molecule can desorb instead, so this doesn't rank gases by how readily they react.", "rates": [{"celsius": 100, "log10_per_second": {"r²SCAN+rVV10": 3.4, "HSE06-D3(BJ)": 1.6, "rev-vdW-DF2": 3.0, "RPBE": null, "ωB97M-V on a cluster": 0.2}, "spread_in_decades": 3.2}, {"celsius": 200, "log10_per_second": {"r²SCAN+rVV10": 5.4, "HSE06-D3(BJ)": 4.0, "rev-vdW-DF2": 5.1, "RPBE": null, "ωB97M-V on a cluster": 2.9}, "spread_in_decades": 2.5}, {"celsius": 300, "log10_per_second": {"r²SCAN+rVV10": 6.7, "HSE06-D3(BJ)": 5.6, "rev-vdW-DF2": 6.4, "RPBE": null, "ωB97M-V on a cluster": 4.6}, "spread_in_decades": 2.1}, {"celsius": 400, "log10_per_second": {"r²SCAN+rVV10": 7.7, "HSE06-D3(BJ)": 6.7, "rev-vdW-DF2": 7.4, "RPBE": null, "ωB97M-V on a cluster": 5.9}, "spread_in_decades": 1.8}]}]}, "states": {"about": "All of these are r²SCAN+rVV10's, unless a key names another method. An atom's number is its place in the cell, and a bonded neighbour is any atom within about 1.3 times the sum of the covalent radii, which at a saddle can be a mere contact. Energies count from the surface before the step, with any arriving gas far away. An imaginary wavenumber is from DFT's curvature along a direction that the optimiser's model gave, so its size is a lower limit. Stiff vibrations are the harmonic ones above 1300 cm⁻¹, of the atoms around the reacting bonds alone. Bader's charges are left out where their basins were doubtful, and on a slab with covalent bonds between like atoms, where their signs can mislead. Löwdin's are on another scale, and are too positive by the electrons that their orbitals miss, as their mean shows. Atoms' moments are Hirshfeld's. A slab's gap and edges are those of the whole thin slab at its k-points, surface states and underside included, so they aren't the material's own. Those points omit Γ, so they can overstate even the slab's gap, and serve only to compare states. Where a molecule has no bound empty level, its LUMO is a state of its box. The dipole is the whole cell's, and is positive where its positive end is on top.", "in_order": [{"state": "the surface before the step", "is": "a minimum", "lengths_Å": {"Si55–H79": 1.49}, "stiff_vibrations_per_cm": [2155, 2161], "bonded_neighbours_Å": {"Si55": "H79 1.49, Si42 2.36, Si47 2.36, Si54 2.41", "H79": "Si55 1.49"}, "loewdin_charges_e": {"Si55": 0.15, "H79": -0.04, "mean of all atoms": 0.04}, "gap_eV": {"r²SCAN+rVV10": 1.69, "HSE06-D3(BJ)": 2.12}, "band_edges_from_the_vacuum_eV": {"r²SCAN+rVV10": {"highest_filled": -5.24, "lowest_empty": -3.56}, "HSE06-D3(BJ)": {"highest_filled": -5.49, "lowest_empty": -3.37}}, "dipole_e_Å": 0.04}, {"state": "the arriving gas", "is": "a molecule of CuC₁₀H₁₄O₄", "lengths_Å": {"Cu81–O98": 1.91, "Cu81–O102": 1.91}, "stiff_vibrations_per_cm": [1430, 1560], "bonded_neighbours_Å": {"Cu81": "O88 1.91, O98 1.91, O102 1.91, O84 1.91", "O98": "C97 1.27, Cu81 1.91", "O102": "C100 1.27, Cu81 1.91"}, "loewdin_charges_e": {"Cu81": 1.22, "O98": -0.52, "O102": -0.52, "mean of all atoms": 0.05}, "moments_muB": {"molecule": 1.0, "Cu81": 0.62}, "homo_lumo_gap_eV": {"r²SCAN+rVV10": 1.88, "HSE06-D3(BJ)": 4.15}}, {"state": "the path's start", "is": "a minimum", "energy_eV": -0.68, "lengths_Å": {"H79–O98": 3.22, "Cu81–Si55": 3.71, "Si55–H79": 1.5, "Cu81–O98": 1.91, "Cu81–O102": 1.91}, "stiff_vibrations_per_cm": [1424, 1550, 2101, 2178], "bonded_neighbours_Å": {"Si55": "H79 1.50, Si42 2.35, Si47 2.36, Si54 2.41", "H79": "Si55 1.50", "Cu81": "O98 1.91, O88 1.91, O102 1.91, O84 1.92", "O98": "C97 1.27, Cu81 1.91", "O102": "C100 1.27, Cu81 1.91"}, "loewdin_charges_e": {"Si55": 0.17, "H79": -0.09, "Cu81": 1.23, "O98": -0.51, "O102": -0.51, "mean of all atoms": 0.04}, "moments_muB": {"cell": 1.0, "Cu81": 0.62}, "gap_eV": {"r²SCAN+rVV10": 1.64, "HSE06-D3(BJ)": 2.12}, "dipole_e_Å": 0.2}, {"state": "the saddle", "is": "a saddle", "energy_eV": 0.56, "lengths_Å": {"H79–O98": 1.47, "Cu81–Si55": 2.39, "Si55–H79": 1.76, "Cu81–O98": 2.78, "Cu81–O102": 1.96}, "angles_deg": {"Si55–H79–O98": 148, "Cu81–O98–H79": 30, "H79–Si55–Cu81": 45, "O98–Cu81–Si55": 73, "O102–Cu81–Si55": 101}, "imaginary_wavenumber_per_cm": 841, "stiff_vibrations_per_cm": [1423, 1536, 2165], "bonded_neighbours_Å": {"Si55": "H79 1.76, Si47 2.35, Si42 2.35, Si54 2.42, Cu81 2.39", "H79": "Cu81 1.69, Si55 1.76", "Cu81": "H79 1.69, O88 1.91, O84 1.92, O102 1.96, Si55 2.39", "O98": "C97 1.27", "O102": "C100 1.27, Cu81 1.96"}, "loewdin_charges_e": {"Si55": -0.03, "H79": 0.09, "Cu81": 1.16, "O98": -0.45, "O102": -0.51, "mean of all atoms": 0.04}, "moments_muB": {"cell": 1.0, "Cu81": 0.5}, "gap_eV": {"r²SCAN+rVV10": 0.8, "HSE06-D3(BJ)": 1.69}, "dipole_e_Å": 0.6}, {"state": "the path's end", "is": "a minimum", "energy_eV": -0.3, "lengths_Å": {"H79–O98": 1.0, "Cu81–Si55": 2.3, "Si55–H79": 4.53, "Cu81–O98": 4.13, "Cu81–O102": 2.0}, "stiff_vibrations_per_cm": [1348, 1511, 1543, 2166, 3055], "bonded_neighbours_Å": {"Si55": "Cu81 2.30, Si42 2.36, Si47 2.37, Si54 2.42", "H79": "O98 1.00", "Cu81": "O84 1.94, O88 1.97, O102 2.00, Si55 2.30", "O98": "H79 1.00, C97 1.31", "O102": "C100 1.27, Cu81 2.00"}, "loewdin_charges_e": {"Si55": -0.19, "H79": 0.41, "Cu81": 1.02, "O98": -0.4, "O102": -0.49, "mean of all atoms": 0.04}, "moments_muB": {"cell": 1.0, "Cu81": 0.48, "Si55": 0.16}, "gap_eV": {"r²SCAN+rVV10": 0.78, "HSE06-D3(BJ)": 1.59}, "dipole_e_Å": 0.81}, {"state": "the surface after the step", "is": "a minimum", "lengths_Å": {"Cu81–Si55": 2.24}, "stiff_vibrations_per_cm": [2152], "bonded_neighbours_Å": {"Si55": "Cu81 2.24, Si47 2.36, Si42 2.36, Si54 2.41", "Cu81": "O88 1.88, O84 1.90, Si55 2.24"}, "loewdin_charges_e": {"Si55": -0.21, "Cu81": 0.94, "mean of all atoms": 0.04}, "moments_muB": {"cell": 1.0, "Cu81": 0.52, "Si55": 0.12, "O84": 0.12}, "gap_eV": {"r²SCAN+rVV10": 0.5, "HSE06-D3(BJ)": 1.2}, "band_edges_from_the_vacuum_eV": {"r²SCAN+rVV10": {"highest_filled": -4.45, "lowest_empty": -3.95}, "HSE06-D3(BJ)": {"highest_filled": -4.65, "lowest_empty": -3.45}}, "dipole_e_Å": 0.55}, {"state": "the leaving gas", "is": "a molecule of C₅H₈O₂", "lengths_Å": {"H79–O98": 1.03}, "stiff_vibrations_per_cm": [1336, 1555, 1634, 2615], "bonded_neighbours_Å": {"H79": "O98 1.03", "O98": "H79 1.03, C97 1.32", "O102": "C100 1.25"}, "loewdin_charges_e": {"H79": 0.41, "O98": -0.43, "O102": -0.43, "mean of all atoms": 0.04}, "homo_lumo_gap_eV": {"r²SCAN+rVV10": 4.08, "HSE06-D3(BJ)": 4.96}}]}, "structures": {"about": "Positions in Å of the reacting groups and the atoms that hold them, with the vacuum along +z. The slab is periodic in its plane, so two bonded atoms may be printed a cell apart. The minima and saddles are r²SCAN+rVV10's.", "the path's start": "Si42 6.87 9.43 13.73; Si47 9.58 12.15 13.72; Si54 10.37 8.67 14.95; Si55 8.66 10.37 14.95; H79 8.26 10.76 16.34; Cu81 7.67 10.44 18.53; C82 9.93 6.91 18.83; C83 9.62 8.38 18.83; O84 8.43 8.68 18.47; C85 10.61 9.30 19.18; C86 10.44 10.68 19.15; C87 11.60 11.59 19.46; O88 9.35 11.28 18.86; H89 10.89 6.69 19.28; H90 9.14 6.38 19.37; H91 9.92 6.54 17.81; H92 11.58 8.91 19.47; H93 12.42 11.06 19.93; H94 11.26 12.41 20.09; H95 11.95 12.03 18.52; C96 3.67 9.22 18.23; C97 4.84 10.15 18.37; O98 5.98 9.59 18.29; C99 4.63 11.51 18.59; C100 5.66 12.44 18.77; C101 5.32 13.87 19.10; O102 6.90 12.18 18.72; H103 3.77 8.40 18.94; H104 2.72 9.72 18.37; H105 3.69 8.77 17.23; H106 3.61 11.86 18.64; H107 5.50 14.03 20.17; H108 4.28 14.10 18.88; H109 5.98 14.54 18.55", "the saddle": "Si42 6.86 9.42 13.71; Si47 9.58 12.17 13.73; Si54 10.37 8.66 14.92; Si55 8.65 10.37 14.91; H79 7.54 10.77 16.21; Cu81 8.88 10.98 17.21; C82 9.27 7.17 18.94; C83 9.53 8.63 18.67; O84 8.70 9.18 17.88; C85 10.65 9.25 19.24; C86 10.99 10.59 19.06; C87 12.19 11.15 19.77; O88 10.35 11.43 18.36; H89 9.86 6.79 19.76; H90 8.20 7.02 19.13; H91 9.51 6.61 18.03; H92 11.28 8.65 19.88; H93 12.78 10.39 20.27; H94 11.86 11.89 20.50; H95 12.81 11.68 19.04; C96 4.81 10.42 18.57; C97 5.88 11.20 17.87; O98 6.15 10.82 16.69; C99 6.46 12.29 18.55; C100 7.48 13.13 18.08; C101 7.64 14.50 18.69; O102 8.30 12.84 17.15; H103 5.20 9.41 18.76; H104 4.50 10.86 19.52; H105 3.94 10.30 17.91; H106 5.98 12.58 19.48; H107 8.70 14.74 18.80; H108 7.13 14.59 19.65; H109 7.21 15.23 18.00", "the path's end": "Si42 6.91 9.45 13.75; Si47 9.56 12.13 13.77; Si54 10.40 8.66 14.92; Si55 8.67 10.34 15.05; H79 5.21 10.55 17.97; Cu81 8.29 10.41 17.32; C82 9.68 6.66 18.63; C83 9.40 8.13 18.62; O84 8.65 8.54 17.68; C85 9.96 8.94 19.63; C86 9.72 10.31 19.80; C87 10.33 11.01 20.99; O88 8.99 11.02 19.05; H89 10.32 6.36 19.45; H90 8.73 6.12 18.68; H91 10.14 6.38 17.68; H92 10.59 8.45 20.35; H93 11.06 10.40 21.51; H94 9.53 11.28 21.68; H95 10.79 11.94 20.66; C96 2.79 11.99 19.46; C97 4.12 11.78 18.85; O98 4.30 10.56 18.39; C99 5.09 12.75 18.75; C100 6.33 12.50 18.11; C101 7.38 13.55 18.02; O102 6.56 11.36 17.60; H103 2.63 11.28 20.27; H104 2.67 13.01 19.83; H105 2.01 11.79 18.71; H106 4.88 13.74 19.13; H107 8.17 13.30 18.73; H108 6.99 14.54 18.23; H109 7.83 13.53 17.02"}, "notes_on_the_results": {"doubts": ["The program warned of the lowest product in rev-vdW-DF2 (changed spin).", "The program warned of the lowest product in RPBE (changed spin).", "In the saddle the molecule comes within 2.7 Å of its periodic image, so the values are those of a crowded layer."]}, "run_times": ["search for the step's paths with the learned potential PET-MAD and D3(BJ) (109 atoms): 5,026 s on 16 vCPUs (Intel Xeon).", "first guesses at the step's saddles with the learned potential PET-MAD and D3(BJ) (109 atoms): 470 s on 16 vCPUs (AMD EPYC).", "searches for saddles and their ends with a learned potential, and not DFT, 3 runs (109 atoms): 18 to 140 s each on one shared H100.", "turning groups about their bonds, with no energies: 3 s on 4 vCPUs (AMD EPYC).", "relaxations with a learned potential, and not DFT, 2 runs (94 to 109 atoms): 33 to 91 s each on one shared H100.", "checks of the proposed structures with the learned potential PET-MAD and D3(BJ), 2 runs (109 atoms): 118 to 246 s each on 8 vCPUs (AMD EPYC, Intel Xeon).", "r²SCAN+rVV10 relaxation in our DFT code, with the learned potential PET-MAD choosing the steps, 10 runs (80 to 109 atoms): 29 to 674 s each on 16 vCPUs (AMD EPYC, Intel Xeon).", "r²SCAN+rVV10 single point in our DFT code, with a search for lower electronic states, 13 runs (80 to 109 atoms): 55 to 381 s each on 16 vCPUs (AMD EPYC, Intel Xeon).", "r²SCAN+rVV10 relaxation of a molecule in our DFT code, with the learned potential PET-MAD choosing the steps, 2 runs (29 atoms): 71 to 670 s each on 16 vCPUs (AMD EPYC).", "r²SCAN+rVV10 single point of a molecule in our DFT code, with a search for lower electronic states (29 atoms): 47 s on 16 vCPUs (AMD EPYC).", "r²SCAN+rVV10 search for saddles and their ends in our DFT code, with the learned potential PET-MAD choosing the steps (109 atoms): 2,504 s on 16 vCPUs (AMD EPYC).", "search for the lowest product with the learned potential PET-MAD and D3(BJ) (109 atoms): 306 s on 16 vCPUs (AMD EPYC).", "r²SCAN+rVV10 relaxation of a molecule in our DFT code, with the learned potential PET-MAD choosing the steps, 2 runs (15 atoms): 30 s each on 8 vCPUs (AMD EPYC).", "r²SCAN+rVV10 single point of a molecule in our DFT code, with a search for lower electronic states, 2 runs (15 atoms): 29 to 53 s each on 8 vCPUs (AMD EPYC, AMD EPYC 9755).", "rev-vdW-DF2 single point in our DFT code, with a search for lower electronic states, 2 runs (80 to 94 atoms): 41 to 678 s each on 16 vCPUs (AMD EPYC, Intel Xeon).", "RPBE single point in our DFT code, with a search for lower electronic states, 2 runs (80 to 94 atoms): 24 to 143 s each on 16 vCPUs (AMD EPYC, Intel Xeon).", "HSE06-D3(BJ) single point in our DFT code, with a search for lower electronic states (94 atoms): 993 s on 16 vCPUs (Intel Xeon).", "rev-vdW-DF2 single point of a molecule in our DFT code, with a search for lower electronic states (29 atoms): 40 s on 16 vCPUs (AMD EPYC).", "RPBE single point of a molecule in our DFT code, with a search for lower electronic states (29 atoms): 27 s on 16 vCPUs (AMD EPYC).", "HSE06-D3(BJ) single point of a molecule in our DFT code, with a search for lower electronic states (29 atoms): 17 s on one H100.", "rev-vdW-DF2 single point of a molecule in our DFT code, with a search for lower electronic states (15 atoms): 25 s on 8 vCPUs (AMD EPYC 9755).", "RPBE single point of a molecule in our DFT code, with a search for lower electronic states (15 atoms): 12 s on 8 vCPUs (AMD EPYC).", "HSE06-D3(BJ) single point of a molecule in our DFT code, with a search for lower electronic states (15 atoms): 32 s on 8 vCPUs (AMD EPYC).", "HSE06-D3(BJ) single point in our DFT code, with a search for lower electronic states (80 atoms): 13 s on one H200.", "rev-vdW-DF2 single points on 4 structures in our DFT code, with a search for lower electronic states (109 atoms): 431 s on 16 vCPUs (AMD EPYC).", "RPBE single points on 4 structures in our DFT code, with a search for lower electronic states (109 atoms): 564 s on 16 vCPUs (Intel Xeon).", "HSE06-D3(BJ) single points on 4 structures in our DFT code, with a search for lower electronic states (109 atoms): 2,077 s on 16 vCPUs (Intel Xeon).", "r²SCAN+rVV10 force constants by finite differences in our DFT code, 6 runs (29 to 109 atoms): 297 to 2,235 s each on 16 vCPUs (AMD EPYC, Intel Xeon).", "r²SCAN+rVV10 force constants by finite differences in our DFT code (15 atoms): 106 s on 8 vCPUs (AMD EPYC).", "single points of a molecule or a capped cluster in HSE06-D3(BJ), ωB97M-V, r²SCAN+rVV10, in a triple-zeta basis, in our DFT code, 4 runs (14 to 29 atoms): 12 to 256 s each on 8 vCPUs (AMD EPYC, Intel Xeon).", "single points of a molecule or a capped cluster in HSE06-D3(BJ), ωB97M-V, r²SCAN+rVV10, in a triple-zeta basis, in our DFT code, 3 runs (43 atoms): 99 to 222 s each on 16 vCPUs (AMD EPYC)."]}